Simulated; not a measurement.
{"formula": "CuAg5Ga4", "space_group": "C2/m", "property": "electric field gradients and quadrupole couplings", "method": {"name": "r²SCAN", "program": "dft", "known_error": "In our tests on 74 crystals, 83 quadrupole couplings of various elements lay typically 10% from the measured ones, and within 25% four times in five, though small ones can be far off."}, "notes": ["The gradients are for atoms at rest. Vzz is the tensor's principal value of largest size. A coupling is the size of eQVzz/h, for the isotope's tabulated quadrupole moment Q (Stone, IAEA, INDC(NDS)-0833, 2021). A site's number counts its element's sites in the structure's order."], "caution": "Some of these results are doubtful; see the notes after them.", "structure": {"cell": {"a": 14.123, "b": 2.937, "c": 8.188, "beta": 96.93}, "sites": [["Cu", "2a", 0, 0, 0], ["Ag", "2c", 0, 0, 0.5], ["Ag", "4i", 0.3111, 0, 0.4058], ["Ag", "4i", 0.3535, 0, 0.7675], ["Ga", "4i", 0.1852, 0, 0.9087], ["Ga", "4i", 0.4601, 0, 0.2262]], "relaxed_in": "r²SCAN", "starting_structure": "a calculated one from the Alexandria database"}, "values": {"sites": {"Cu": {"Vzz_1e21_V_per_m2": 1.33, "asymmetry": 0.77, "Vzz_axis": "at 89° to its shortest bond (to Ga)", "isotope": "63Cu", "quadrupole_coupling_size_MHz": 7.08, "highest_NQR_line_MHz": 3.88}, "Ag1": {"Vzz_1e21_V_per_m2": 5.99, "asymmetry": 0.26}, "Ag2": {"Vzz_1e21_V_per_m2": -3.5, "asymmetry": 0.47}, "Ag3": {"Vzz_1e21_V_per_m2": -4.12, "asymmetry": 0.29}, "Ga1": {"Vzz_1e21_V_per_m2": -5.12, "asymmetry": 0.19, "isotope": "69Ga", "quadrupole_coupling_size_MHz": 21.2, "highest_NQR_line_MHz": 10.7}, "Ga2": {"Vzz_1e21_V_per_m2": -6.16, "asymmetry": 0.57, "isotope": "69Ga", "quadrupole_coupling_size_MHz": 25.5, "highest_NQR_line_MHz": 13.4}}}, "ground_state": {"method": "r²SCAN", "program": "dft", "energy_above_hull_meV_per_atom": 115, "magnetic_order": "none"}, "notes_on_the_results": {"notes": ["At Cu, a coarser mesh of k-points changes the gradient by 6%.", "By Löwdin's projections, Cu's d orbitals hold 9.73 electrons, and dxy + dx²−y² − (dxz + dyz)/2 − dz² is −0.06, with z along the axis of Vzz. These counts move charge from anions to cations, so they compare only between sites with like neighbours, and to about 0.03 electron. A positive imbalance makes Vzz more positive, but uneven p orbitals, which aren't counted, often outweigh it.", "At Ag1, Ag2, Ag3, Ga1 and Ga2, a coarser mesh of k-points may change the gradient by up to a quarter, or by 0.04 × 10²¹ V/m² where it is small."]}, "run_times": {"this_property": ["r²SCAN single point with electric field gradients, 2 runs (10 atoms): 49 s (1,250 k-points) and 87 s (2,520 k-points) on 16 vCPUs (Intel Xeon).", "r²SCAN single point (10 atoms, 540 k-points): 37 s on 16 vCPUs (Intel Xeon).", "Together these used 46 vCPU-minutes."]}}